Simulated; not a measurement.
{"material": "amorphous SiO₂/largely crystalline HfO₂ with an oxide layer of 50% Mo and 50% Ta", "family": "dipole layers between amorphous silica and largely crystalline hafnia", "design": {"dopant": "Mo", "codopant": "Ta", "share": 50}, "added_cations_1e14_per_cm2": {"Mo": 3.63, "Ta": 3.63}, "method": "Learned potentials made this structure. NEP89 quenched the two films, and PET-MAD relaxed them, and then, with every mass set to 25 u, melted the middle of the stack at 5000 K, held it at 3200 K for 4.5 ps, cooled it to 1400 K in 9 ps and then to 100 K, and relaxed it. r²SCAN at 500 eV (PAW, Γ point, dipole correction) then relaxed it for up to 12 steps, towards 0.12 eV/Å. Atoms tagged 0 stayed where the potentials put them, and those tagged 2 moved as one body. The undoped stacks' and crystalline oxides' values were calculated beforehand in the DFT code, with the same PAW files. A threshold shift is the vacuum step of a blank, which is the same stack with a layer of HfO₂, less this stack's.", "check_against_measurements": "This method missed its check: for six elements, differences between mean shifts were 0.32 V off, where 0.25 was allowed and predicting no change gives 0.44. That supports a large change's direction, and not its size. The other quantities are unchecked. No measured shift was compared for Mo.", "limits": "There is no silicon channel, gate metal or fixed charge, and the layer was put at the interface by hand. The potentials have no explicit long-range electrostatics. PET-MAD's energies favour large dipoles more than r²SCAN's do, so it probably exaggerates differences between layers. The slab's free faces can set its gap. The melt's height is fixed by an assumed volume for each oxide, which the added thickness mostly repeats.", "note": "This is one small glass. Its step scatters from glass to glass by 0.6 to 1.2 V, depending on the layer, so only the mean of many is a prediction. A state's shares are as the DFT code divides it among the atoms, and another division would give other shares.", "zero_of_the_shifts": "The blank only adds HfO₂ to HfO₂, which should shift nothing, yet its vacuum step lies 0.26 ± 0.05 V from that of the stack with no layer, for an unknown cause. So the zero of these shifts is unsure by about that much, and those from the blank were mostly more negative than the measured ones.", "threshold_shift_of_all_cells_V": {"mean": -0.344, "standard_error": 0.074, "cells": 125, "mean_from_the_stack_with_no_layer": -0.078}, "r2SCAN": {"vacuum_step_hafnia_less_silica_eV": -0.855, "slab_gap_eV": 2.028, "highest_filled_state_shares": {"O": 0.95, "Si": 0.0, "Hf": 0.04, "Mo": 0.0, "Ta": 0.0}, "lowest_empty_state_shares": {"O": 0.4, "Si": 0.01, "Hf": 0.01, "Mo": 0.55, "Ta": 0.04}, "threshold_shift_V": -0.236, "largest_force_left_eV_per_angstrom": 0.972, "dopants": {"Mo": {"effective_coordination_number": 4.06, "oxygen_bond_angstrom": 1.803, "share_of_its_oxygens_on_Si": 0.22, "share_of_its_oxygens_on_Hf": 0.22}, "Ta": {"effective_coordination_number": 5.25, "oxygen_bond_angstrom": 1.965, "share_of_its_oxygens_on_Si": 0.0, "share_of_its_oxygens_on_Hf": 0.65}}, "Si_O_Si_bridges": 46, "oxygens_on_one_Si": 4, "O_O_bonds": 0}, "structure_from_the_learned_potentials": {"cell_angstrom": [10.5, 10.5, 31.0], "elements": "O O O Si O O Si Si O O O O O O Si O O Si Si O O O Si O O Si Si Si Si O O O Si Si O O O O O O O O O Si O Si O O O O O O Si Si Si O Si O Si O Si O O Si O Si Si O O O O O O O Hf Hf O O O Hf O O O Hf O Hf Hf O O O O Hf O Hf O O Hf O Hf O Hf O O Hf O Hf O O O O O O Hf O O O O Hf Hf Hf O O O O O Hf O Hf O O O Hf Hf Hf O O Hf O Hf O O O O O Mo O O O Mo Ta Ta O O O O O Ta O O O O O Mo Mo O O O O O O O O Ta O", "tags": "010101000100110001111001111100000010100001110011001100111000000011110011212111122111122221111111211112222122122221112211222111121211211221221121111111111111111111111111111111", "positions_angstrom": [[1.491, 1.993, 9.099], [1.999, 4.129, 10.523], [9.067, 2.102, 5.593], [6.108, 0.236, 12.684], [9.126, 8.83, 7.751], [1.393, 3.232, 17.739], [10.117, 4.784, 8.475], [3.852, 3.66, 6.762], [1.049, 8.034, 7.818], [5.344, 8.541, 10.134], [8.272, 7.332, 5.75], [5.706, 0.946, 8.32], [7.503, 2.107, 10.045], [0.389, 10.094, 9.391], [5.2, 6.271, 7.377], [8.322, 10.027, 5.556], [3.523, 3.583, 8.322], [0.774, 0.943, 10.204], [2.076, 4.214, 12.154], [0.594, 4.198, 12.811], [7.71, 7.342, 10.552], [2.605, 4.09, 5.85], [10.39, 8.672, 8.753], [1.958, 0.742, 11.357], [9.32, 6.134, 12.186], [8.408, 2.044, 11.411], [6.824, 8.707, 10.698], [9.538, 4.651, 12.829], [1.323, 4.971, 6.224], [8.034, 4.657, 5.947], [4.728, 7.453, 6.371], [4.507, 6.543, 8.824], [7.152, 0.854, 9.071], [3.943, 8.838, 6.667], [2.969, 7.711, 10.745], [4.949, 4.838, 6.672], [9.693, 5.104, 10.007], [9.481, 3.463, 7.771], [6.614, 1.457, 5.874], [8.233, 0.871, 7.852], [0.058, 4.29, 5.485], [7.434, 9.972, 9.874], [6.534, 5.607, 15.354], [4.02, 7.93, 9.501], [1.112, 4.947, 7.852], [1.286, 8.006, 6.205], [9.905, 1.48, 10.965], [3.827, 2.252, 10.33], [4.82, 10.1, 6.24], [6.773, 6.34, 7.638], [8.645, 3.473, 12.156], [10.174, 7.697, 10.032], [9.26, 3.594, 6.154], [5.319, 1.043, 6.73], [2.675, 3.029, 9.522], [4.016, 6.272, 15.685], [3.349, 1.574, 11.705], [9.29, 6.03, 7.835], [9.034, 8.709, 6.126], [0.013, 8.662, 5.477], [8.076, 6.075, 6.754], [2.578, 8.879, 5.816], [1.52, 6.485, 5.728], [8.101, 0.973, 6.229], [6.588, 9.243, 12.218], [2.668, 7.304, 12.298], [9.174, 6.583, 10.641], [3.747, 7.95, 13.446], [3.565, 8.89, 8.246], [4.25, 2.17, 6.334], [4.647, 0.672, 12.051], [7.416, 1.182, 12.396], [6.94, 5.375, 24.817], [7.851, 3.872, 21.897], [4.228, 5.612, 24.917], [4.745, 8.878, 21.237], [1.054, 7.72, 15.851], [2.304, 4.078, 21.517], [3.372, 9.146, 16.1], [4.344, 1.709, 24.956], [8.252, 0.26, 24.959], [10.174, 3.709, 20.967], [9.031, 2.735, 18.912], [9.486, 9.033, 21.113], [6.17, 8.951, 19.641], [7.009, 7.302, 24.13], [1.446, 3.568, 23.348], [5.306, 7.325, 25.35], [0.026, 3.492, 24.936], [8.384, 7.496, 20.41], [5.707, 0.182, 21.546], [1.255, 3.722, 19.672], [5.64, 6.1, 13.033], [1.551, 7.209, 20.145], [8.296, 1.31, 22.644], [1.422, 8.017, 13.038], [9.602, 9.083, 24.752], [2.683, 6.751, 21.804], [4.004, 5.243, 21.193], [8.554, 0.154, 20.325], [8.789, 2.26, 20.898], [8.068, 8.06, 25.523], [8.355, 6.185, 22.986], [9.218, 5.112, 24.51], [5.735, 1.959, 23.523], [4.736, 1.801, 20.663], [2.758, 2.119, 23.874], [4.938, 5.399, 23.102], [0.69, 10.122, 21.645], [2.374, 5.025, 24.354], [3.022, 0.001, 25.116], [8.527, 9.016, 23.041], [6.43, 3.881, 23.368], [2.996, 5.671, 19.215], [3.399, 9.329, 22.781], [6.771, 2.167, 19.939], [10.301, 6.772, 24.996], [4.217, 8.939, 24.586], [6.779, 6.953, 19.267], [6.996, 0.223, 18.934], [4.675, 3.66, 25.431], [5.536, 0.02, 25.076], [8.063, 3.299, 24.415], [3.216, 8.888, 19.785], [0.159, 7.297, 21.651], [9.249, 5.572, 21.184], [3.398, 2.876, 19.439], [9.429, 1.804, 24.293], [5.113, 3.59, 21.5], [0.25, 0.354, 24.904], [4.397, 1.335, 16.27], [7.446, 3.59, 18.42], [6.872, 0.119, 23.45], [3.053, 2.256, 17.596], [0.563, 8.9, 19.538], [2.921, 7.352, 24.812], [1.731, 0.223, 23.383], [5.94, 9.747, 17.1], [1.338, 6.83, 23.605], [5.842, 8.773, 23.183], [0.398, 1.869, 22.846], [0.102, 5.151, 22.98], [0.88, 8.799, 23.719], [8.823, 7.585, 15.421], [6.123, 1.315, 15.684], [8.404, 9.651, 17.881], [5.64, 0.235, 14.219], [7.849, 5.194, 19.678], [1.94, 8.732, 14.832], [1.67, 0.071, 19.983], [4.127, 5.646, 17.592], [2.715, 5.684, 12.48], [0.77, 1.654, 19.845], [8.538, 4.763, 17.042], [4.499, 7.587, 17.953], [6.243, 8.188, 14.92], [4.128, 9.465, 17.822], [5.724, 5.172, 18.398], [1.157, 10.22, 14.778], [2.997, 0.79, 21.187], [2.913, 2.879, 12.654], [7.325, 7.191, 17.338], [8.188, 5.878, 15.73], [5.105, 6.978, 14.37], [7.758, 0.131, 15.451], [0.397, 5.672, 19.64], [5.275, 6.862, 20.788], [9.063, 4.942, 14.381], [6.892, 1.79, 17.392], [3.865, 3.968, 16.883], [2.48, 0.227, 18.122], [4.859, 0.598, 18.931], [7.683, 8.981, 16.329], [6.424, 2.782, 14.93]]}, "structure_after_r2SCAN": {"cell_angstrom": [10.5, 10.5, 31.0], "elements": "O O O Si O O Si Si O O O O O O Si O O Si Si O O O Si O O Si Si Si Si O O O Si Si O O O O O O O O O Si O Si O O O O O O Si Si Si O Si O Si O Si O O Si O Si Si O O O O O O O Hf Hf O O O Hf O O O Hf O Hf Hf O O O O Hf O Hf O O Hf O Hf O Hf O O Hf O Hf O O O O O O Hf O O O O Hf Hf Hf O O O O O Hf O Hf O O O Hf Hf Hf O O Hf O Hf O O O O O Mo O O O Mo Ta Ta O O O O O Ta O O O O O Mo Mo O O O O O O O O Ta O", "tags": "010101000100110001111001111100000010100001110011001100111000000011110011212111122111122221111111211112222122122221112211222111121211211221221121111111111111111111111111111111", "positions_angstrom": [[1.491, 1.993, 9.099], [2.129, 4.109, 10.521], [9.067, 2.102, 5.593], [6.21, 0.143, 12.709], [9.126, 8.83, 7.751], [2.404, 2.466, 17.858], [10.117, 4.784, 8.475], [3.852, 3.66, 6.762], [1.049, 8.034, 7.818], [5.569, 8.624, 9.773], [8.272, 7.332, 5.75], [5.706, 0.946, 8.32], [7.481, 2.122, 10.018], [0.437, 10.076, 9.376], [5.2, 6.271, 7.377], [8.322, 10.027, 5.556], [3.523, 3.583, 8.322], [0.812, 0.918, 10.2], [2.181, 4.196, 12.144], [0.675, 4.175, 12.729], [7.775, 7.318, 10.537], [2.605, 4.09, 5.85], [10.39, 8.672, 8.753], [1.989, 0.729, 11.367], [9.376, 6.095, 12.209], [8.435, 1.991, 11.342], [6.934, 8.714, 10.587], [9.604, 4.557, 12.732], [1.323, 4.971, 6.224], [8.034, 4.657, 5.947], [4.728, 7.453, 6.371], [4.507, 6.543, 8.824], [7.152, 0.854, 9.071], [3.943, 8.838, 6.667], [3.383, 7.736, 10.915], [4.949, 4.838, 6.672], [9.746, 5.108, 10.011], [9.481, 3.463, 7.771], [6.614, 1.457, 5.874], [8.233, 0.871, 7.852], [0.058, 4.29, 5.485], [7.599, 10.017, 9.883], [6.894, 4.948, 16.033], [4.148, 7.965, 9.48], [1.112, 4.947, 7.852], [1.286, 8.006, 6.205], [9.921, 1.42, 10.917], [3.864, 2.133, 10.331], [4.82, 10.1, 6.24], [6.773, 6.34, 7.638], [8.701, 3.446, 11.988], [10.214, 7.7, 10.046], [9.26, 3.594, 6.154], [5.319, 1.043, 6.73], [2.73, 2.967, 9.531], [4.529, 5.61, 15.854], [3.399, 1.53, 11.758], [9.29, 6.03, 7.835], [9.034, 8.709, 6.126], [0.013, 8.662, 5.477], [8.076, 6.075, 6.754], [2.578, 8.879, 5.816], [1.52, 6.485, 5.728], [8.101, 0.973, 6.229], [6.536, 9.169, 12.08], [3.216, 7.21, 12.463], [9.237, 6.569, 10.665], [4.494, 7.419, 13.527], [3.565, 8.89, 8.246], [4.25, 2.17, 6.334], [4.692, 0.696, 12.298], [7.484, 1.109, 12.34], [8.215, 4.471, 24.906], [9.064, 2.961, 21.951], [5.503, 4.708, 25.006], [6.01, 8.037, 21.329], [1.769, 7.978, 16.07], [3.575, 3.162, 21.589], [4.519, 8.368, 16.141], [5.62, 0.805, 25.045], [9.527, -0.644, 25.048], [11.376, 2.782, 21.057], [10.178, 1.852, 18.952], [10.72, 8.122, 21.216], [7.513, 8.047, 19.78], [8.284, 6.398, 24.22], [2.721, 2.664, 23.437], [6.581, 6.421, 25.439], [1.301, 2.588, 25.025], [9.65, 6.569, 20.514], [6.916, -0.67, 21.676], [2.45, 2.833, 19.799], [6.08, 5.185, 13.478], [2.798, 6.32, 20.261], [9.586, 0.388, 22.711], [2.24, 8.146, 13.332], [10.877, 8.178, 24.841], [3.923, 5.833, 21.906], [5.255, 4.364, 21.27], [9.784, -0.775, 20.348], [9.992, 1.341, 20.94], [9.344, 7.156, 25.612], [9.63, 5.281, 23.075], [10.493, 4.208, 24.6], [7.01, 1.054, 23.612], [5.91, 0.91, 20.74], [4.034, 1.214, 23.964], [6.213, 4.495, 23.191], [1.898, 9.222, 21.755], [3.649, 4.12, 24.443], [4.298, -0.903, 25.205], [9.802, 8.111, 23.131], [7.705, 2.976, 23.458], [4.252, 4.81, 19.315], [4.665, 8.42, 22.87], [7.956, 1.246, 20.005], [11.576, 5.868, 25.086], [5.492, 8.034, 24.675], [7.994, 6.049, 19.447], [8.225, -0.67, 18.98], [5.95, 2.755, 25.52], [6.811, -0.885, 25.166], [9.338, 2.395, 24.504], [4.42, 8.043, 19.918], [1.408, 6.421, 21.762], [10.501, 4.664, 21.281], [4.526, 1.856, 19.413], [10.704, 0.9, 24.382], [6.33, 2.695, 21.532], [1.525, -0.55, 24.993], [5.531, 0.423, 16.637], [8.587, 2.707, 18.509], [8.147, -0.785, 23.54], [3.991, 1.427, 17.568], [1.782, 8.005, 19.644], [4.196, 6.448, 24.901], [3.006, -0.682, 23.472], [7.074, 8.862, 17.214], [2.613, 5.925, 23.694], [7.118, 7.869, 23.272], [1.682, 0.968, 22.951], [1.368, 4.237, 23.052], [2.155, 7.894, 23.808], [9.667, 6.762, 15.483], [7.145, 0.571, 15.772], [9.607, 8.979, 17.68], [6.152, -0.126, 14.281], [9.114, 4.303, 19.722], [2.956, 8.651, 15.089], [2.861, -0.814, 20.112], [5.309, 4.824, 17.624], [2.871, 5.63, 12.505], [1.912, 0.742, 19.935], [9.366, 3.922, 16.917], [5.573, 6.788, 18.004], [7.124, 7.331, 14.988], [5.253, 8.669, 17.943], [6.873, 4.318, 18.59], [2.762, 10.357, 15.231], [4.177, -0.078, 21.329], [2.989, 2.858, 12.663], [8.395, 6.47, 17.497], [8.671, 5.202, 15.95], [5.661, 6.348, 14.626], [8.549, -0.646, 15.262], [1.639, 4.781, 19.788], [6.525, 6.004, 20.92], [9.061, 4.541, 14.271], [8.027, 0.923, 17.45], [4.882, 3.161, 16.97], [3.618, -0.645, 18.23], [6.086, -0.43, 19.148], [8.704, 8.242, 16.274], [7.383, 2.112, 15.158]]}, "run_times": ["melt and quench of 2 cells with the learned potential PET-MAD, 64 runs (174 atoms): 3,138 to 5,772 s each on 4 vCPUs (AMD EPYC, Intel Xeon).", "r²SCAN relaxation, 128 runs (174 atoms): 139 to 947 s each on 16 vCPUs (AMD EPYC, Intel Xeon).", "HSE06 single point, 4 runs (174 atoms): 534 to 1,585 s each on 16 vCPUs (AMD EPYC, Intel Xeon)."]}